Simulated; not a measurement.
{"formula": "PdPt3Ge2", "space_group": "Pmc2_1", "property": "Bader charges", "method": {"name": "r²SCAN, with Bader's analysis of the density", "program": "our DFT code", "known_error": "In our tests on over 100 crystals, our DFT code's and VASP's mean charges of an element differed by 0.01 e in the median, and by about 0.3 e at most, in perchlorates, where our DFT code's match a calculation with all the electrons."}, "notes": ["Sites are numbered by element in the order of the structure's list, and are given only where an element's atoms differ by 0.05 e or more.", "A Bader charge is not an oxidation state: in a salt it's usually smaller, and in an alloy it also counts how the atoms share the space.", "Our own script averages the atoms' charges, and gives any maximum of the density on a bond between two like atoms of a non-metal or metalloid to those atoms.", "Electrons between the atoms, as in an electride, count as an atom's unless the density has a maximum there.", "The values leave out spin–orbit coupling."], "structure": {"cell": {"a": 3.736, "b": 7.592, "c": 6.576}, "sites": [["Pd", "2a", 0, 0.0853, 0], ["Pt", "2a", 0, 0.3345, 0.4077], ["Pt", "2b", 0.5, 0.17, 0.6715], ["Pt", "2b", 0.5, 0.3925, 0.0703], ["Ge", "2a", 0, 0.3663, 0.7918], ["Ge", "2b", 0.5, 0.1297, 0.2937]], "relaxed_in": "r²SCAN", "starting_structure": "a calculated one from the Alexandria database"}, "values": {"mean_charges_e": {"Pd": -0.02, "Pt": -0.47, "Ge": 0.71}, "charges_of_unlike_sites_e": {"Pt1": -0.52, "Pt2": -0.56, "Pt3": -0.33}, "mean_basin_volumes_Å3": {"Pd": 15.8, "Pt": 18.0, "Ge": 11.7}}, "ground_state": {"method": "r²SCAN", "program": "our DFT code", "energy_above_hull_meV_per_atom": 35, "magnetic_order": "none"}, "run_times": {"this_property": ["Our DFT code, r²SCAN single point with Bader charges (12 atoms, 480 k-points): 77 s on 4 vCPUs (AMD EPYC)."]}}